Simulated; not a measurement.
{"material": "amorphous Al₂SiO₅", "defect": "As in place of Al", "method": "These results are calculated by density functional theory, in the hybrid HSE06 unless a key names another functional. The film is modelled by 6 periodic cells, with no surface, which were chosen from 8 for a low energy, a wide gap and few dangling bonds. First the learned potential PET-MAD-S 1.6 quenched them from the melt at about 70 K/ps, with springs to keep hot anions from pairing. r²SCAN then aged each by keeping whichever of over 100 local disturbances lowered it, and r²SCAN+rVV10 relaxed it to zero stress. Plain r²SCAN then relaxed its atoms once more. Each site is a random Al atom of a cell. The film only relaxes about the defect, and isn't melted or annealed with it, so an impurity that was there during growth may be bonded otherwise. Our plane-wave PAW DFT code relaxed each charge at fixed volume and spin, first in r²SCAN (500 eV) from distorted starts and from the neighbouring charges' structures, and then in HSE06 (450 eV) from the best of those, at the k-point (¼, ¼, ¼), with Γ too for the band edges. Spin–orbit coupling and zero-point motion are left out. Charged cells have Kumagai and Oba's correction, and vertical levels that of Gake et al., both in our own code, with the film's dielectric constants from perturbation theory in r²SCAN, at Γ in one to three of its cells.", "known_error": "In our tests, mostly on vacancies, H and main-group guests in oxides and nitrides, a site's thermodynamic level in HSE06 moved by 0.05 eV in VASP at the same structures (root mean square), by 0.2 in a cell four times as large, and by 0.2 with 60% more starts, which moved a mean of six sites by 0.1. Most hardly moved, and a few by 1 eV or more. Those starts moved HSE06's vertical levels by 0.4 eV, and formation energies in both HSE06 and r²SCAN by 0.2, apart from two sites in Si₃N₄. Where we compared them, HSE06's gaps of such cells lay from about 1.5 eV under measured ones (SiO₂ and AlN) to about 1 over (Nb₂O₅), so whether a level near an edge is in a real film's gap isn't settled.", "check_against_measurements": "In HSE06, eleven vertical levels in amorphous oxides were 0.9 eV from measured absorption, photoemission and detrapping energies (root mean square), which misses our bar of 0.6, though an absorption also has the attraction that these leave out. The error in a change was 1.2 eV, against 2.1 for predicting none. HSE06's thermodynamic levels in two silicate glasses failed against redox potentials in melts: under 80% of pairs were in order, and changes were worse than predicting none. A melt compensates each charge and these cells don't, and the errors follow the defect's charge, by about 1 eV for each unit.", "warnings": ["Some of these results are doubtful; see the notes after them."], "definitions": "A level is the Fermi level at which two relaxed charges are equal in energy, whatever barrier lies between them. A vertical level keeps the atoms of its first charge, and has no attraction between electron and hole. Each method's edges are its own highest filled and lowest empty levels of the same cell with nothing added. They can be tail states, and they and the film's own traps can lie on the miscoordinated atoms that a fast quench leaves. U is the level at which a charge gains an electron less that at which it loses one. It is given only at sites where every carrier is on or beside the defect, and the spin on the As changes in both steps with no bond between anions made or broken, so its mean needn't be the difference of the mean levels. A carrier counts as spread if under about half of it lies in a sphere of 15 atoms' volume. So small a cell can't hold a shallow, hydrogen-like state. A state with no unpaired electron is spin-restricted. Each method has its own state of each charge, which is the lowest that it found, except that one with a spread carrier has to be 0.7 eV lower to count, and one with a carrier trapped elsewhere 0.5 eV. Charges that weren't tried can be lower, as the film itself can trap further carriers. A bond is any contact within 0.45 Å of the covalent radii's sum that no third atom bridges at over 80°. Formation energies have the Fermi level at the method's own valence edge, and exchange atoms with black As and fcc Al. They leave out what the glass itself gained, where undoing the defect shows a gain. If the As held all the change, its formal valence would be the charge plus 3. An atom's spin or share is that in its Voronoi cell.", "charges_tried": ["+2", "+1", "0", "−1"], "site": "3 of 6", "place_angstrom": [3.64, 9.95, 5.71], "bonds_of_the_Al_that_was_there_in_r2scan": "O at 1.83, O at 1.83, O at 1.84, O at 1.86, O at 1.91 Å", "the_host_cells_atoms_by_number_of_bonds_in_r2scan": {"Al": {"4": 16, "5": 12}, "O": {"2": 29, "3": 41}, "Si": {"4": 13, "5": 1}}, "structure_before_relaxing_made_from_the_r2scan_host": {"lattice_angstrom": [[10.836, -0.052, -0.068], [-0.042, 11.033, 0.379], [-0.039, 0.373, 11.604]], "positions_angstrom": {"Al1": [4.49, 10.91, 2.69], "Al2": [7.6, 1.71, 7.31], "Al3": [3.92, 1.87, 10.89], "Al4": [9.33, 0.58, 4.63], "Al5": [1.07, 10.72, 7.01], "Al6": [8.08, 1.33, 10.91], "Al7": [3.08, 2.95, 3.03], "Al8": [7.51, 7.66, 7.08], "Al9": [2.18, 7.51, 7.16], "Al10": [1.83, 11.22, 3.83], "Al11": [6.96, 8.62, 1.97], "Al12": [2.19, 4.21, 10.55], "Al13": [5.76, 9.87, 7.3], "Al14": [10.49, 7.97, 8.12], "Al15": [3.35, 7.99, 3.95], "Al16": [9.15, 9.67, 6.65], "Al17": [6.52, 4.99, 7.15], "Al18": [3.69, 4.76, 7.68], "Al19": [0.63, 6.58, 3.05], "Al20": [6.01, 3.89, 3.07], "Al21": [1.27, 1.67, 9.15], "Al22": [0.73, 4.82, 7.98], "Al23": [4.48, 9.98, 11.96], "Al24": [3.67, 1.08, 7.48], "Al25": [9.79, 9.84, 0.86], "Al26": [8.98, 8.54, 3.68], "Al27": [6.01, 0.95, 4.86], "O28": [10.24, 7.44, 3.68], "O29": [5.06, 4.54, 6.18], "O30": [5.78, 8.12, 7.89], "O31": [2.93, 9.26, 12.14], "O32": [4.68, 3.32, 11.36], "O33": [6.28, 11.39, 8.22], "O34": [3.66, 9.77, 3.82], "O35": [6.63, 1.58, 10.04], "O36": [5.32, 7.27, 10.34], "O37": [10.09, 2.98, 1.81], "O38": [1.07, 9.0, 7.48], "O39": [0.77, 4.08, 6.37], "O40": [5.44, 10.29, 5.57], "O41": [0.46, 4.22, 11.29], "O42": [1.55, 10.29, 2.42], "O43": [3.02, 5.22, 11.67], "O44": [6.98, 7.52, 0.69], "O45": [7.69, 6.14, 8.09], "O46": [8.68, 1.22, 3.03], "O47": [7.25, 7.9, 3.64], "O48": [4.18, 0.28, 0.52], "O49": [7.74, 1.16, 5.55], "O50": [2.31, 2.41, 10.42], "O51": [10.23, 0.45, 0.96], "O52": [0.27, 0.42, 9.72], "O53": [9.72, 9.72, 8.47], "O54": [9.01, 9.88, 4.8], "O55": [10.26, 11.16, 6.45], "O56": [3.3, 7.43, 8.5], "O57": [2.97, 8.24, 5.68], "O58": [4.37, 3.88, 2.26], "O59": [5.69, 5.25, 0.71], "O60": [5.45, 10.11, 10.52], "O61": [1.9, 0.93, 7.68], "O62": [3.3, 1.22, 3.03], "O63": [0.28, 3.15, 8.94], "O64": [5.45, 9.47, 1.87], "O65": [0.24, 5.54, 1.71], "O66": [1.48, 5.52, 4.14], "O67": [8.82, 10.72, 10.93], "O68": [1.76, 3.27, 1.99], "O69": [2.75, 5.69, 6.45], "O70": [9.67, 4.9, 9.25], "O71": [4.7, 1.49, 6.03], "O72": [7.65, 5.92, 10.69], "O73": [6.75, 6.55, 5.87], "O74": [0.23, 9.13, 12.43], "O75": [4.26, 1.16, 9.24], "O76": [7.45, 0.59, 0.84], "O77": [3.0, 3.52, 4.79], "O78": [11.04, 1.0, 3.51], "O79": [6.07, 0.63, 3.05], "O80": [3.57, 3.02, 7.27], "O81": [3.94, 10.32, 7.51], "O82": [6.73, 5.32, 3.59], "O83": [9.31, 7.89, 6.76], "O84": [5.51, 2.81, 4.39], "O85": [8.62, 9.25, 2.06], "O86": [2.08, 10.88, 5.56], "O87": [7.45, 9.45, 6.97], "O88": [6.99, 2.94, 2.04], "O89": [8.87, 1.14, 8.38], "O90": [9.55, 7.43, 9.52], "O91": [2.03, 7.73, 2.71], "O92": [0.68, 6.58, 7.8], "O93": [9.08, 2.73, 10.78], "O94": [2.31, 4.74, 8.9], "O95": [7.19, 3.38, 7.35], "O96": [5.13, 5.57, 8.38], "O97": [4.78, 7.05, 3.93], "Si98": [5.76, 0.45, 9.37], "Si99": [4.46, 3.11, 5.73], "Si100": [4.83, 7.16, 8.81], "Si101": [6.31, 6.68, 4.28], "Si102": [10.15, 1.42, 2.19], "Si103": [8.62, 6.16, 9.44], "Si104": [10.14, 3.61, 10.1], "Si105": [9.62, 10.96, 9.47], "Si106": [6.41, 6.71, 11.4], "Si107": [1.71, 8.96, 1.54], "Si108": [1.9, 4.72, 5.42], "Si109": [0.46, 4.01, 1.42], "Si110": [4.44, 4.26, 0.63], "Si111": [7.24, 1.39, 2.17], "As112": [3.64, 9.95, 5.71]}}, "gap_in_hse06_ev": 5.9, "gap_in_r2scan_ev": 4.75, "levels": [{"charges": "+2/+1", "above_valence_edge_in_hse06_ev": 2.89, "below_conduction_edge_in_hse06_ev": 3.02, "above_valence_edge_in_r2scan_ev": 1.87}, {"charges": "+1/0", "above_valence_edge_in_hse06_ev": 2.09, "below_conduction_edge_in_hse06_ev": 3.82, "above_valence_edge_in_r2scan_ev": 1.23}, {"charges": "0/−1", "above_valence_edge_in_hse06_ev": 4.99, "below_conduction_edge_in_hse06_ev": 0.91, "above_valence_edge_in_r2scan_ev": 4.05}, {"charges": "+2/0", "above_valence_edge_in_hse06_ev": 2.49, "below_conduction_edge_in_hse06_ev": 3.42, "above_valence_edge_in_r2scan_ev": 1.55}], "vertical_levels": [{"from_charge": "+2", "to_charge": "+1", "above_valence_edge_in_hse06_ev": 5.01, "below_conduction_edge_in_hse06_ev": 0.89}, {"from_charge": "+1", "to_charge": "+2", "above_valence_edge_in_hse06_ev": 0.78, "below_conduction_edge_in_hse06_ev": 5.12}, {"from_charge": "+1", "to_charge": "0", "above_valence_edge_in_hse06_ev": 4.5, "below_conduction_edge_in_hse06_ev": 1.4}, {"from_charge": "0", "to_charge": "+1", "above_valence_edge_in_hse06_ev": 0.24, "below_conduction_edge_in_hse06_ev": 5.66}, {"from_charge": "−1", "to_charge": "0", "above_valence_edge_in_hse06_ev": 2.89, "below_conduction_edge_in_hse06_ev": 3.01}], "u_by_charge_in_hse06_ev": {"+1": -0.8, "0": 2.9}, "states_in_hse06": [{"charge": "+2", "unpaired_electrons": 0, "lowest_of_the_charges_tried_at_fermi_levels": "below 2.49 eV", "formation_energy_in_r2scan_ev": 3.48, "correction_included_in_hse06_ev": 1.25, "bonds_of_the_added_As": "O at 1.74, O at 1.78, O at 1.78, O at 1.79, O at 1.79 Å", "unpaired_electrons_tried_in_either_method": [0], "starts": {"HSE06": 1, "r²SCAN": 8}, "largest_force_ev_per_angstrom": 0.028, "relaxed_positions_of_atoms_that_moved_over_0.15_angstrom": {"Al9": [2.19, 7.53, 7.39], "Al12": [2.34, 4.17, 10.63], "Al15": [3.2, 7.66, 4.0], "O31": [2.92, 9.32, 12.0], "O32": [4.25, 3.48, 11.2], "O34": [3.66, 9.65, 3.92], "O39": [0.85, 4.33, 6.28], "O42": [1.79, 10.39, 2.33], "O43": [2.88, 5.38, 11.8], "O44": [6.91, 7.47, 0.82], "O56": [3.36, 7.53, 8.65], "O65": [0.34, 5.44, 1.89], "O66": [1.91, 6.07, 4.27], "O69": [2.87, 5.81, 6.6], "O77": [3.04, 3.69, 4.77], "Si108": [2.06, 4.97, 5.45], "Si110": [4.31, 4.36, 0.65]}}, {"charge": "+1", "unpaired_electrons": 1, "carriers": "on or beside the defect", "formation_energy_in_r2scan_ev": 5.35, "correction_included_in_hse06_ev": 0.35, "bonds_of_the_added_As": "O at 1.81, O at 1.88, O at 1.90, O at 1.92, O at 1.99 Å", "atoms_with_most_spin": [{"atom": "As112", "spin": 0.33}, {"atom": "O86", "spin": 0.2, "from_the_added_atom_angstrom": 2.0, "bonds": "Al at 1.77, Al at 1.78, As at 1.99 Å"}, {"atom": "O40", "spin": 0.15, "from_the_added_atom_angstrom": 1.9, "bonds": "Al at 1.82, As at 1.88, Al at 1.90 Å"}, {"atom": "O81", "spin": 0.13, "from_the_added_atom_angstrom": 1.9, "bonds": "As at 1.90, Al at 1.93, Al at 1.93 Å"}], "unpaired_electrons_tried_in_either_method": [1], "starts": {"HSE06": 1, "r²SCAN": 12}, "largest_force_ev_per_angstrom": 0.026, "relaxed_positions_of_atoms_that_moved_over_0.15_angstrom": {"Al10": [1.68, 11.31, 3.77], "O57": [3.12, 8.35, 5.72], "O86": [1.82, 10.76, 5.45]}}, {"charge": "0", "unpaired_electrons": 0, "carriers": "on or beside the defect", "lowest_of_the_charges_tried_at_fermi_levels": "above 2.49 eV and below 4.99 eV", "formation_energy_in_r2scan_ev": 6.58, "bonds_of_the_added_As": "O at 1.85, O at 1.89, O at 1.91, O at 2.12 Å", "unpaired_electrons_tried_in_either_method": [0, 2], "starts": {"HSE06": 1, "r²SCAN": 31}, "largest_force_ev_per_angstrom": 0.035, "relaxed_positions_of_atoms_that_moved_over_0.15_angstrom": {"Al9": [1.96, 7.39, 6.96], "Al10": [1.96, 11.0, 3.87], "Al13": [5.9, 9.96, 7.42], "Al15": [3.12, 7.94, 3.92], "Al22": [0.91, 4.73, 7.88], "O28": [10.15, 7.32, 3.61], "O32": [4.23, 3.53, 11.22], "O33": [6.39, 11.45, 8.31], "O35": [6.71, 1.69, 10.12], "O36": [5.0, 7.34, 10.29], "O39": [0.73, 3.91, 6.32], "O43": [2.82, 5.42, 11.77], "O44": [6.61, 7.68, 0.65], "O56": [3.3, 7.43, 8.13], "O57": [2.1, 7.82, 5.28], "O59": [5.53, 5.31, 0.66], "O60": [5.48, 10.26, 10.57], "O66": [1.4, 5.28, 4.03], "O69": [2.6, 5.52, 6.46], "O70": [9.33, 4.81, 9.52], "O71": [4.83, 1.57, 6.12], "O72": [7.4, 6.16, 10.65], "O75": [4.33, 1.31, 9.27], "O78": [11.12, 0.88, 3.54], "O81": [4.06, 10.44, 7.68], "O82": [6.55, 5.4, 3.55], "O86": [2.24, 10.81, 5.69], "O91": [1.99, 7.6, 2.53], "O93": [9.3, 2.54, 10.83], "O97": [4.68, 7.19, 4.08], "Si98": [5.82, 0.59, 9.44], "Si106": [6.13, 6.85, 11.35], "Si108": [1.83, 4.57, 5.36], "Si110": [4.23, 4.41, 0.67], "As112": [3.76, 9.7, 5.95]}}, {"charge": "−1", "unpaired_electrons": 1, "carriers": "on or beside the defect", "lowest_of_the_charges_tried_at_fermi_levels": "above 4.99 eV", "formation_energy_in_r2scan_ev": 10.62, "correction_included_in_hse06_ev": 0.12, "bonds_of_the_added_As": "O at 1.89, O at 1.95, O at 2.25, O at 2.28 Å", "atoms_with_most_spin": [{"atom": "As112", "spin": 0.59}, {"atom": "O86", "spin": 0.12, "from_the_added_atom_angstrom": 2.2, "bonds": "Al at 1.71, Al at 1.73, As at 2.25 Å"}], "unpaired_electrons_tried_in_either_method": [1], "starts": {"HSE06": 1, "r²SCAN": 17}, "largest_force_ev_per_angstrom": 0.035, "relaxed_positions_of_atoms_that_moved_over_0.15_angstrom": {"Al9": [2.01, 7.47, 6.98], "Al10": [1.91, 10.99, 3.82], "Al13": [5.96, 9.93, 7.47], "Al15": [3.17, 7.99, 3.94], "Al22": [0.98, 4.78, 7.82], "O33": [6.46, 11.46, 8.31], "O34": [3.51, 9.75, 3.64], "O35": [6.76, 1.66, 10.12], "O36": [5.05, 7.31, 10.3], "O39": [0.71, 3.9, 6.3], "O40": [5.74, 10.34, 5.7], "O42": [1.36, 10.17, 2.4], "O44": [6.74, 7.66, 0.63], "O56": [3.33, 7.4, 8.16], "O57": [2.16, 7.76, 5.29], "O59": [5.56, 5.36, 0.73], "O66": [1.4, 5.24, 4.02], "O69": [2.59, 5.46, 6.48], "O70": [9.38, 4.81, 9.44], "O71": [4.87, 1.54, 6.12], "O72": [7.43, 6.09, 10.65], "O74": [0.25, 9.09, 12.26], "O75": [4.38, 1.32, 9.26], "O81": [4.18, 10.42, 7.74], "O82": [6.58, 5.39, 3.57], "O86": [1.87, 10.83, 5.54], "O87": [7.59, 9.44, 7.09], "O91": [1.99, 7.62, 2.55], "O93": [9.26, 2.58, 10.81], "O97": [4.72, 7.2, 4.06], "Si98": [5.86, 0.58, 9.43], "Si106": [6.2, 6.83, 11.36], "Si108": [1.83, 4.53, 5.35], "As112": [3.9, 9.93, 5.87]}}], "notes_on_the_results": {"warnings": ["HSE06 often shares a hole between two O in silica, as at five of our six sites of Al there, where spin resonance finds it on one."]}}